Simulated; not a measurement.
{"material": "Ba₀.₅Sr₀.₅HfO₃/BaTiO₃ on PrScO₃(001)", "family": "junctions of perovskite oxides", "design": {"substrate": "PrScO3", "face": "001", "first": "Ba0.5Sr0.5HfO3", "second": "BaTiO3"}, "junction": "Ba₀.₅Sr₀.₅HfO₃/BaTiO₃ on PrScO₃(001)", "structure": "perovskite", "substrate": "PrScO₃", "face": "(001)", "method": {"program": "dft", "version": "0.2.0 for most permittivities and relaxations of superlattices", "settings": "PAW at 520 eV. Each layer is relaxed in r²SCAN as a strained bulk crystal. Its band edges are those of a dielectric-dependent hybrid, which is PBE0 with its share of exact exchange set once to the inverse of the layer's electronic permittivity in r²SCAN. r²SCAN adds the shifts from a finer k-mesh and from spin–orbit coupling. The potentials at the atoms of an r²SCAN superlattice line up the two layers, whose middles are held while the interfaces relax, and the barriers are the mean of its two interfaces'."}, "check_against_measurements": {"summary": "The barrier for holes was compared with five measured junctions (Schafranek et al., 2011; Treske et al., 2015; Baniecki et al., 2017; Kim et al., 2019; Hoffmann et al., 2026), which are too few for a verdict. Two of the five are photoemission values that their authors think 0.3 and 0.4 eV too small, and two more junctions were left out since laboratories disagree. Its mean error was 0.58 eV in a value, more than the measured values' mean size of 0.34 eV, and 0.43 eV in a change between two junctions, which beats predicting no change (0.73 eV) only through one of the five. Two barriers calculated as 1.1 eV were measured as 0.16 and 0.30 eV, and one calculated as −0.54 eV as 0.15 eV. HSE06, which hadn't been chosen beforehand, did better on the same five, with 0.37 eV in a value and 0.16 eV in a change. The barrier for electrons did worse than predicting no change, with a mean error of 1.2 eV on six junctions, whose values were derived from valence offsets and gaps, or from tunnelling fits that their authors call underestimates (Kim et al., 2017 and 2019; Cho et al., 2021). Alloys and the gaps are unchecked.", "properties": {"barrier for holes": {"bar": "missed, with too few cases, an error in a change of 0.43 eV, against a bar of 0.35 and 0.73 for predicting no change, and an error in a value of 0.58 eV, against a bar of 0.17", "least_change_taken_as_resolved": "0.75 eV"}}, "failed": {"barrier for electrons": "an error in a change of 0.83 eV, against a bar of 0.13 and 0.27 for predicting no change"}}, "warnings": "An alloy is one small ordered cell, the interfaces are undoped, and the atoms don't vibrate. Whether a layer could be grown, or would relax its strain, separate or take another structure, is untested. Each bulk layer keeps a centre of inversion, so a ferroelectric is calculated unpolarised. The superlattice's free planes can polarise. In five junctions with a titanate, barring their moves in the plane changed the r²SCAN line-up by up to 0.05 eV. Relaxed in the DFT code's r²SCAN, eleven alloys' lattice constants lay from 0.1% below to 0.8% above the interpolated ones, so an alloy's strains can be out by that much. Two B cations in equal amounts are in rock-salt order, whose gap may be far from a random alloy's. The layers share an AO plane at one interface and a BO₂ plane at the other, and the barriers are the mean of the two. Those planes leave no charge even where the cations' valences differ, so any electron gas is left out.", "definitions": "The barrier for electrons is the second layer's conduction edge less the first's, and that for holes is the first's valence edge less the second's. Of the four methods, the last is the result, and the only one that the check against measurements speaks of. The substrate only sets the lattice in the plane. Strain is positive under tension, against a lattice that in an alloy is interpolated linearly between calculated ones.", "barriers_from_the_first_layer_into_the_second_eV": {"r²SCAN": {"electrons": -1.998, "holes": -0.414}, "HSE06": {"electrons": -1.954, "holes": -0.429}, "dielectric-dependent hybrid": {"electrons": -2.186, "holes": -0.843}, "that hybrid with spin–orbit coupling": {"electrons": -2.104, "holes": -0.78}}, "calculated_alignment": "straddling (type I)", "layers": [{"material": "Ba₀.₅Sr₀.₅HfO₃", "is_an_ordered_model_of_an_alloy": true, "strains_along_the_cell_vectors_in_the_plane_percent": [-2.33, -2.33], "principal_strains_in_the_plane_percent": [-2.33, -2.33], "strain_along_the_growth_percent": 2.04, "mean_bonds_A": {"Hf–O": 2.07}, "mean_B_O_B_angles_degrees": {"in the plane": 159.4, "across the plane": 180.0}, "electronic_permittivity_r2scan": 4.24, "share_of_exact_exchange": 0.236, "orbitals_of_the_edges_r2scan": {"valence": {"O 2p": 0.972, "Hf 5p": 0.009, "Hf 4f": 0.01, "Ba 5p": 0.009}, "conduction": {"O 2p": 0.022, "Hf 5d": 0.977}}, "gap_eV": {"r²SCAN": 4.515, "HSE06": 5.537, "dielectric-dependent hybrid": 6.166, "that hybrid with spin–orbit coupling": 6.011}, "structure_before_relaxing_A": {"symbols": ["O", "O", "O", "O", "O", "O", "O", "O", "O", "O", "O", "O", "Hf", "Hf", "Hf", "Hf", "Ba", "Sr", "Ba", "Sr"], "cell": [[5.708, 0.0, 0.0], [0.0, 5.708, 0.0], [0.0, 0.0, 8.381583]], "positions": [[1.2843, 1.5697, -0.209556], [4.1383, 1.2843, 0.209556], [1.5697, 4.4237, -0.209556], [4.4237, 4.1383, 0.209556], [0.285377, 0.0, 2.095396], [2.568623, 2.854, 2.095396], [1.5697, 1.2843, 4.400348], [4.4237, 1.5697, 3.981235], [1.2843, 4.1383, 4.400348], [4.1383, 4.4237, 3.981235], [-0.285377, 0.0, 6.286187], [3.139377, 2.854, 6.286187], [0.0, 0.0, 0.0], [2.854, 2.854, 0.0], [0.0, 0.0, 4.190792], [2.854, 2.854, 4.190792], [2.854, 0.0, 2.095396], [0.0, 2.854, 2.095396], [2.854, 0.0, 6.286187], [0.0, 2.854, 6.286187]]}, "structure_after_relaxing_A": {"symbols": ["O", "O", "O", "O", "O", "O", "O", "O", "O", "O", "O", "O", "Hf", "Hf", "Hf", "Hf", "Ba", "Sr", "Ba", "Sr"], "cell": [[5.708, 0.0, 0.0], [0.0, 5.708, 0.0], [0.0, -2.6e-05, 8.432947]], "positions": [[1.147875, 1.706099, 8.433148], [4.040652, 1.186652, -0.000172], [1.667348, 4.521322, 8.433119], [4.560125, 4.001875, -0.000201], [-0.000181, -6e-06, 2.108237], [2.854379, 2.853994, 2.108237], [1.667348, 1.186639, 4.216301], [4.560125, 1.706112, 4.216674], [1.147875, 4.001862, 4.216272], [4.040652, 4.521335, 4.216646], [5.708181, -1.9e-05, 6.32471], [2.853621, 2.853981, 6.32471], [-0.0, 0.0, -0.0], [2.854, 2.854, -0.0], [-0.0, -1.3e-05, 4.216473], [2.854, 2.853987, 4.216473], [2.854031, -6e-06, 2.108237], [-0.000121, 2.853994, 2.108237], [2.853969, -1.9e-05, 6.32471], [0.000121, 2.853981, 6.32471]]}}, {"material": "BaTiO₃", "is_an_ordered_model_of_an_alloy": false, "strains_along_the_cell_vectors_in_the_plane_percent": [1.04, 1.04], "principal_strains_in_the_plane_percent": [1.04, 1.04], "strain_along_the_growth_percent": -0.73, "mean_bonds_A": {"Ti–O": 2.006}, "mean_B_O_B_angles_degrees": {"in the plane": 180.0, "across the plane": 180.0}, "electronic_permittivity_r2scan": 6.06, "share_of_exact_exchange": 0.165, "orbitals_of_the_edges_r2scan": {"valence": {"O 2p": 0.999}, "conduction": {"Ti 3d": 1.0}}, "gap_eV": {"r²SCAN": 2.103, "HSE06": 3.154, "dielectric-dependent hybrid": 3.136, "that hybrid with spin–orbit coupling": 3.127}, "structure_before_relaxing_A": {"symbols": ["O", "O", "O", "O", "O", "O", "O", "O", "O", "O", "O", "O", "Ti", "Ti", "Ti", "Ti", "Ba", "Ba", "Ba", "Ba"], "cell": [[5.708, 0.0, 0.0], [0.0, 5.708, 0.0], [0.0, 0.0, 7.938357]], "positions": [[1.2843, 1.5697, -0.198481], [4.1383, 1.2843, 0.198481], [1.5697, 4.4237, -0.198481], [4.4237, 4.1383, 0.198481], [0.285368, 0.0, 1.984589], [2.568632, 2.854, 1.984589], [1.2843, 1.5697, 4.16766], [4.1383, 1.2843, 3.770697], [1.5697, 4.4237, 4.16766], [4.4237, 4.1383, 3.770697], [-0.285368, 0.0, 5.953768], [3.139368, 2.854, 5.953768], [0.0, 0.0, 0.0], [2.854, 2.854, 0.0], [0.0, 0.0, 3.969178], [2.854, 2.854, 3.969178], [2.854, 0.0, 1.984589], [0.0, 2.854, 1.984589], [2.854, 0.0, 5.953768], [0.0, 2.854, 5.953768]]}, "structure_after_relaxing_A": {"symbols": ["O", "O", "O", "O", "O", "O", "O", "O", "O", "O", "O", "O", "Ti", "Ti", "Ti", "Ti", "Ba", "Ba", "Ba", "Ba"], "cell": [[5.708, 0.0, 0.0], [0.0, 5.708, 0.0], [0.0, 0.0, 7.929431]], "positions": [[1.426964, 1.427024, 7.929335], [4.280964, 1.426976, 9.6e-05], [1.427036, 4.281024, 7.929335], [4.281036, 4.280976, 9.6e-05], [0.000145, -2.1e-05, 1.982358], [2.853855, 2.853979, 1.982358], [1.426964, 1.427024, 3.964812], [4.280964, 1.426976, 3.96462], [1.427036, 4.281024, 3.964812], [4.281036, 4.280976, 3.96462], [5.707855, 2.1e-05, 5.947074], [2.854145, 2.854021, 5.947074], [-0.0, -0.0, 0.0], [2.854, 2.854, 0.0], [-0.0, -0.0, 3.964716], [2.854, 2.854, 3.964716], [2.853994, -2e-05, 1.982358], [6e-06, 2.85398, 1.982358], [2.854006, 2e-05, 5.947074], [-6e-06, 2.85402, 5.947074]]}}], "superlattice": {"thicknesses_A": {"Ba₀.₅Sr₀.₅HfO₃": 23.2, "BaTiO₃": 25.8}, "atoms_held": [1, 3, 6, 8, 11, 14, 17, 20, 23, 26, 29, 31, 34, 36, 39, 42, 45, 48, 51, 53, 56, 59, 63, 66, 70, 73, 76, 79, 82, 85, 89, 92, 95, 98, 102, 105, 108, 111, 115, 118], "structure_before_relaxing_A": {"symbols": ["O", "O", "O", "O", "O", "O", "O", "O", "O", "O", "O", "O", "O", "O", "O", "O", "O", "O", "O", "O", "O", "O", "O", "O", "O", "O", "O", "O", "O", "O", "O", "O", "O", "Hf", "Hf", "Hf", "Hf", "Hf", "Hf", "Hf", "Hf", "Hf", "Hf", "Hf", "Ba", "Ba", "Ba", "Sr", "Sr", "Sr", "Ba", "Ba", "Sr", "Sr", "Sr", "O", "O", "O", "O", "O", "O", "O", "O", "O", "O", "O", "O", "O", "O", "O", "O", "O", "O", "O", "O", "O", "O", "O", "O", "O", "O", "O", "O", "O", "O", "O", "O", "O", "O", "O", "O", "O", "O", "O", "Ti", "Ti", "Ti", "Ti", "Ti", "Ti", "Ti", "Ti", "Ti", "Ti", "Ti", "Ti", "Ti", "Ba", "Ba", "Ba", "Ba", "Ba", "Ba", "Ba", "Ba", "Ba", "Ba", "Ba", "Ba", "Ba"], "cell": [[5.708, 0.0, 0.0], [0.0, 5.708, 0.0], [0.0, -7.1e-05, 48.961255]], "positions": [[1.147875, 1.706125, 0.000201], [1.147875, 1.706099, 8.433148], [1.147875, 1.706073, 16.866095], [4.040652, 1.186626, 8.432775], [4.040652, 1.1866, 16.865722], [1.667348, 4.521348, 0.000172], [1.667348, 4.521322, 8.433119], [1.667348, 4.521296, 16.866066], [4.560125, 4.001849, 8.432746], [4.560125, 4.001823, 16.865693], [5.707819, 5.707994, 2.108237], [5.707819, 5.707968, 10.541184], [5.707819, 5.707942, 18.974131], [2.854379, 2.853994, 2.108237], [2.854379, 2.853968, 10.541184], [2.854379, 2.853942, 18.974131], [1.667348, 1.186639, 4.216301], [1.667348, 1.186613, 12.649248], [1.667348, 1.186587, 21.082195], [4.560125, 1.706112, 4.216674], [4.560125, 1.706086, 12.649621], [4.560125, 1.70606, 21.082568], [1.147875, 4.001862, 4.216272], [1.147875, 4.001836, 12.649219], [1.147875, 4.00181, 21.082166], [4.040652, 4.521335, 4.216646], [4.040652, 4.521309, 12.649593], [4.040652, 4.521283, 21.08254], [0.000181, 5.707981, 6.32471], [0.000181, 5.707955, 14.757657], [2.853621, 2.853981, 6.32471], [2.853621, 2.853955, 14.757657], [2.853621, 2.853929, 23.190604], [0.0, -0.0, 0.0], [0.0, 5.707974, 8.432947], [0.0, 5.707948, 16.865894], [2.854, 2.853974, 8.432947], [2.854, 2.853948, 16.865894], [0.0, 5.707987, 4.216473], [0.0, 5.707961, 12.64942], [0.0, 5.707935, 21.082367], [2.854, 2.853987, 4.216473], [2.854, 2.853961, 12.64942], [2.854, 2.853935, 21.082367], [2.854031, 5.707994, 2.108237], [2.854031, 5.707968, 10.541184], [2.854031, 5.707942, 18.974131], [5.707879, 2.853994, 2.108237], [5.707879, 2.853968, 10.541184], [5.707879, 2.853942, 18.974131], [2.853969, 5.707981, 6.32471], [2.853969, 5.707955, 14.757657], [0.000121, 2.853981, 6.32471], [0.000121, 2.853955, 14.757657], [0.000121, 2.853929, 23.190604], [1.426964, 1.426953, 25.172866], [1.426964, 1.426953, 33.102297], [1.426964, 1.426953, 41.031728], [4.280964, 1.426904, 25.173058], [4.280964, 1.426904, 33.102489], [4.280964, 1.426904, 41.03192], [4.280964, 1.426976, 9.6e-05], [1.427036, 4.280952, 25.172866], [1.427036, 4.280952, 33.102297], [1.427036, 4.280952, 41.031728], [4.281036, 4.280904, 25.173058], [4.281036, 4.280904, 33.102489], [4.281036, 4.280904, 41.03192], [4.281036, 4.280976, 9.6e-05], [0.000145, 5.707908, 27.15532], [0.000145, 5.707908, 35.084751], [0.000145, 5.707908, 43.014182], [2.853855, 2.853908, 27.15532], [2.853855, 2.853908, 35.084751], [2.853855, 2.853907, 43.014182], [1.426964, 1.426953, 29.137774], [1.426964, 1.426952, 37.067205], [1.426964, 1.426952, 44.996636], [4.280964, 1.426904, 29.137582], [4.280964, 1.426904, 37.067013], [4.280964, 1.426904, 44.996444], [1.427036, 4.280952, 29.137774], [1.427036, 4.280952, 37.067205], [1.427036, 4.280952, 44.996636], [4.281036, 4.280904, 29.137582], [4.281036, 4.280904, 37.067013], [4.281036, 4.280904, 44.996444], [5.707855, 5.70795, 23.190605], [5.707855, 5.70795, 31.120036], [5.707855, -5e-05, 39.049467], [5.707855, -5e-05, 46.978898], [2.854145, 2.853949, 31.120036], [2.854145, 2.853949, 39.049467], [2.854145, 2.853949, 46.978898], [0.0, 5.707928, 25.172962], [0.0, 5.707929, 33.102393], [0.0, 5.707928, 41.031824], [2.854, 2.853929, 25.172962], [2.854, 2.853929, 33.102393], [2.854, 2.853929, 41.031824], [2.854, 2.854, -0.0], [0.0, 5.707928, 29.137678], [0.0, 5.707928, 37.067109], [0.0, 5.707928, 44.99654], [2.854, 2.853929, 29.137678], [2.854, 2.853928, 37.067109], [2.854, 2.853928, 44.99654], [2.853994, 5.707909, 27.15532], [2.853994, 5.707908, 35.084751], [2.853994, 5.707909, 43.014182], [6e-06, 2.853908, 27.15532], [6e-06, 2.853908, 35.084751], [6e-06, 2.853909, 43.014182], [2.854006, 5.707949, 23.190605], [2.854006, 5.707949, 31.120036], [2.854006, -5.1e-05, 39.049467], [2.854006, -5.1e-05, 46.978898], [5.707994, 2.853948, 31.120036], [5.707994, 2.853948, 39.049467], [5.707994, 2.853948, 46.978898]]}, "structure_after_relaxing_A": {"symbols": ["O", "O", "O", "O", "O", "O", "O", "O", "O", "O", "O", "O", "O", "O", "O", "O", "O", "O", "O", "O", "O", "O", "O", "O", "O", "O", "O", "O", "O", "O", "O", "O", "O", "Hf", "Hf", "Hf", "Hf", "Hf", "Hf", "Hf", "Hf", "Hf", "Hf", "Hf", "Ba", "Ba", "Ba", "Sr", "Sr", "Sr", "Ba", "Ba", "Sr", "Sr", "Sr", "O", "O", "O", "O", "O", "O", "O", "O", "O", "O", "O", "O", "O", "O", "O", "O", "O", "O", "O", "O", "O", "O", "O", "O", "O", "O", "O", "O", "O", "O", "O", "O", "O", "O", "O", "O", "O", "O", "O", "Ti", "Ti", "Ti", "Ti", "Ti", "Ti", "Ti", "Ti", "Ti", "Ti", "Ti", "Ti", "Ti", "Ba", "Ba", "Ba", "Ba", "Ba", "Ba", "Ba", "Ba", "Ba", "Ba", "Ba", "Ba", "Ba"], "cell": [[5.708, 0.0, 0.0], [0.0, 5.708, 0.0], [0.0, -7.1e-05, 48.961255]], "positions": [[1.436581, 1.495627, 0.116219], [1.147875, 1.706099, 8.433148], [1.146921, 1.706312, 16.864906], [4.040652, 1.186626, 8.432775], [4.040956, 1.186834, 16.871805], [1.476239, 4.246222, 0.114693], [1.667348, 4.521322, 8.433119], [1.669187, 4.523168, 16.860271], [4.560125, 4.001849, 8.432746], [4.560057, 4.001261, 16.868883], [5.706741, 5.710905, 2.150627], [5.707819, 5.707968, 10.541184], [5.717141, 5.697412, 18.976699], [2.85705, 2.850475, 2.092719], [2.854379, 2.853968, 10.541184], [2.837543, 2.859258, 18.976151], [1.670252, 1.184993, 4.223211], [1.667348, 1.186613, 12.649248], [1.661955, 1.190661, 21.082534], [4.560554, 1.707443, 4.222981], [4.560125, 1.706086, 12.649621], [4.553571, 1.699141, 21.064023], [1.148096, 3.998605, 4.217726], [1.147875, 4.001836, 12.649219], [1.151257, 4.00554, 21.108965], [4.038632, 4.520396, 4.222873], [4.040652, 4.521309, 12.649593], [4.044971, 4.516218, 21.072875], [0.000938, 5.70657, 6.333532], [0.000181, 5.707955, 14.757657], [2.852488, 2.854059, 6.322386], [2.853621, 2.853955, 14.757657], [2.87229, 2.867788, 23.193571], [0.000164, -0.00681, 0.086591], [0.0, 5.707974, 8.432947], [0.000633, 5.707677, 16.867151], [2.854, 2.853974, 8.432947], [2.852993, 2.855145, 16.867446], [0.000239, 5.70702, 4.237375], [0.0, 5.707961, 12.64942], [-0.000736, 5.702507, 21.080135], [2.854377, 2.852725, 4.219008], [2.854, 2.853961, 12.64942], [2.854599, 2.85038, 21.080794], [2.85337, 5.70549, 2.088653], [2.854031, 5.707968, 10.541184], [2.854547, 5.709883, 18.978711], [5.707044, 2.850829, 2.093572], [5.707879, 2.853968, 10.541184], [5.713155, 2.855504, 18.984199], [2.85457, 5.707359, 6.326782], [2.853969, 5.707955, 14.757657], [0.001001, 2.853622, 6.326226], [0.000121, 2.853955, 14.757657], [-0.000467, 2.784193, 23.225825], [1.435136, 1.507704, 25.129948], [1.426964, 1.426953, 33.102297], [1.395596, 1.358772, 41.039939], [4.252797, 1.480244, 25.139295], [4.280964, 1.426904, 33.102489], [4.31209, 1.358431, 41.039958], [4.228329, 1.452505, 0.110165], [1.397598, 4.331161, 25.121909], [1.427036, 4.280952, 33.102297], [1.454164, 4.217308, 41.04147], [4.333828, 4.30899, 25.13096], [4.281036, 4.280904, 33.102489], [4.254405, 4.217078, 41.041497], [4.274448, 4.203784, 0.114916], [0.002874, 5.698394, 27.138879], [0.000145, 5.707908, 35.084751], [0.00028, 5.706176, 43.028432], [2.853022, 2.851202, 27.14143], [2.853855, 2.853908, 35.084751], [2.854238, 2.849182, 43.018986], [1.397464, 1.356558, 29.127302], [1.426964, 1.426952, 37.067205], [1.459971, 1.482659, 45.018792], [4.312626, 1.358124, 29.126311], [4.280964, 1.426904, 37.067013], [4.251151, 1.485124, 45.018828], [1.4585, 4.213241, 29.129533], [1.427036, 4.280952, 37.067205], [1.39783, 4.33605, 45.015865], [4.249328, 4.214172, 29.128404], [4.281036, 4.280904, 37.067013], [4.308765, 4.338468, 45.016144], [5.698186, 5.7697, 23.197297], [5.708206, 5.687226, 31.122463], [5.707855, -5e-05, 39.049467], [5.708878, 0.023066, 46.965902], [2.854605, 2.832549, 31.122841], [2.854145, 2.853949, 39.049467], [2.853548, 2.869328, 47.006139], [-0.002584, 5.570744, 25.140044], [0.0, 5.707929, 33.102393], [8.1e-05, 5.829021, 41.030152], [2.853792, 2.724697, 25.140952], [2.854, 2.853929, 33.102393], [2.854228, 2.978504, 41.054985], [2.854364, 2.84612, 0.125391], [0.001195, 5.833128, 29.126519], [0.0, 5.707928, 37.067109], [0.000298, 5.576451, 44.989096], [2.854667, 2.981056, 29.126113], [2.854, 2.853928, 37.067109], [2.854211, 2.724735, 45.045805], [2.854252, 5.70591, 27.144763], [2.853994, 5.707908, 35.084751], [2.854229, 5.708805, 43.023025], [0.000857, 2.848113, 27.141214], [6e-06, 2.853908, 35.084751], [0.000168, 2.847892, 43.022989], [2.849529, 5.676018, 23.211964], [2.8545, 5.730318, 31.132404], [2.854006, -5.1e-05, 39.049467], [2.854908, -0.034345, 46.992889], [5.708232, 2.87594, 31.131728], [5.707994, 2.853948, 39.049467], [5.708201, 2.826248, 47.000225]]}}, "run_times": ["r²SCAN relaxation of a strained layer in the DFT code, 4 runs (20 atoms): 21 to 87 s each on 16 vCPUs (AMD EPYC, Intel Xeon).", "r²SCAN bands and permittivity of a strained layer in the DFT code, 2 runs (20 atoms): 48 to 230 s each on 16 vCPUs (AMD EPYC, Intel Xeon).", "r²SCAN, HSE06, dielectric-dependent hybrid and spin–orbit levels of a strained layer in the DFT code, 2 runs (20 atoms): 100 to 420 s each on 16 vCPUs (AMD EPYC, Intel Xeon).", "r²SCAN relaxation of the superlattice (120 atoms): 360 s on 16 vCPUs (Intel Xeon)."]}